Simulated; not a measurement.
{"formula": "Li4CuPu3S8", "space_group": "R-3m", "property": "orbital make-up of the electronic states", "method": {"name": "r²SCAN, with Löwdin's projections of the states", "program": "our DFT code", "known_error": "In our tests on 61 crystals, our DFT code and VASP agreed within 0.05 eV on a centre and 1 point on a share nine times in ten, but another choice of orbitals often changes a share by 10 to 60% of itself, and typically moves a centre by 0.1 eV, or by 0.3 for an early metal's d and 0.7 for a metal's p."}, "notes": ["Our DFT code projects the states on free atoms' orbitals, made orthogonal by Löwdin's method, and our own script averages over energy, so counts and shares are approximate.", "A shell's centre is the mean energy of the middle 80% of its filled states, over all its element's atoms, and its marks are the means around their 10% and 90% points. Its count includes its share of the bonds, so a formally empty shell has one too.", "Energies are from the Fermi level, and states are counted down to −12 eV, or −17 for Pu 6d and S 3p. A shell may have gaps between its marks, so its centre is a mean and needn't be a level. Weight in a distant band can pull a mark far out, and the centre too.", "In reality the 5f states of Pu are much changed by spin–orbit coupling and by correlation, which are left out, so their figures are only a rough guide.", "Densities of states are of both spins, and are converged to about 5%, except beside narrow peaks and in dips. Those at the Fermi level are averaged over about 0.1 eV, so beside a steep edge they take in its tail.", "The rest of the states lies in shells that aren't named, such as most elements' outer s, or in no orbital, as between the atoms. Most metals' empty p shells aren't projected on, so their neighbours' counts and shares take in part of that weight.", "The d shell of Pu is wide enough to take in part of the neighbours' states, so its weight in the filled states and at the Fermi level can be too high.", "The remaining notes are on the crystal's structure and ground state.", "A partly filled 5f shell has several states in r²SCAN, and a calculation can end in one that is up to 0.1 eV per atom above the lowest, with another gap and another ranking of the magnetic orders.", "r²SCAN puts the filled 5f levels of plutonium too high and the empty ones too low, which can close a gap, and then makes its magnetic order unreliable.", "r²SCAN can give a metal moments that are too large, or that the real one lacks, and can choose the wrong order."], "caution": "The crystal's structure or ground state is in some doubt; see the notes after the results.", "values": {"filled_shells": {"Cu 3d": {"electrons_per_atom": 9.7, "centre_eV": -1.74, "lower_mark_eV": -3.1, "upper_mark_eV": -0.6}, "Pu 6d": {"electrons_per_atom": 2.3, "centre_eV": null, "lower_mark_eV": null, "upper_mark_eV": -2.0}, "Pu 5f": {"electrons_per_atom": 5.1, "centre_eV": -1.43, "lower_mark_eV": -2.7, "upper_mark_eV": -0.4}, "S 3p": {"electrons_per_atom": 4.7, "centre_eV": -2.86, "lower_mark_eV": -4.3, "upper_mark_eV": -1.3}}, "states_at_the_fermi_level_per_eV_per_atom": 0.6, "mean_states_per_eV_per_atom_in_ranges_from_the_fermi_level": {"−1.5 to 0 eV": 0.81, "−0.3 to 0 eV": 0.53, "0 to 0.3 eV": 0.42, "0 to 1.5 eV": 0.34}, "shares_at_the_fermi_level_percent": {"Pu 5f": 68, "S 3p": 15, "Cu 3d": 13, "Pu 6d": 2, "the rest": 2}, "states_at_the_fermi_level_per_eV_per_atom_of_its_element": {"Cu 3d": 1.23, "Pu 6d": 0.074, "Pu 5f": 2.18, "S 3p": 0.18}}, "structure": {"cell": {"a": 7.742, "c": 18.348}, "sites": [["Li", "3a", 0, 0, 0], ["Li", "9e", 0.5, 0, 0], ["Cu", "3b", 0, 0, 0.5], ["Pu", "9d", 0.5, 0, 0.5], ["S", "6c", 0, 0, 0.2536], ["S", "18h", 0.162, 0.838, 0.5811]], "relaxed_in": "r²SCAN", "starting_structure": "a calculated one from the Alexandria database"}, "ground_state": {"method": "r²SCAN", "program": "our DFT code", "energy_above_hull_meV_per_atom": 60, "magnetic_order": "ferromagnetic"}, "notes_on_the_results": {"notes": ["Part of Pu 6d lies far down, among the s bands, which pull its lower mark down to −12.6 eV, and can pull its centre too, which comes out at −5.18 eV, so neither is given as a value.", "Within 1.5 eV of the Fermi level the density of states, per eV and atom and averaged over about 0.1 eV, is highest (2.22) at −1.40 eV. It stays above half of that from −1.68 to −1.27 eV, which reaches beyond those 1.5 eV. Within 1.5 eV of the Fermi level it is lowest (0.007) at +1.35 eV.", "The remaining notes are on the crystal's structure and ground state.", "The ground state's moments on plutonium are the spins alone, without the orbital moments that spin–orbit coupling brings. The real moments on plutonium, and their order, may be quite different, or they may vanish.", "Spin–orbit coupling takes the ground state's density of states at the Fermi level from 0.60 to 0.82 per eV per atom. So large a change may come from a sharp peak, and is then unreliable."]}, "run_times": {"this_property": ["Our DFT code, r²SCAN single point with density of states (16 atoms, 6×6×6 k-mesh, 11×11×11 k-mesh for the density of states, spin-polarised): 4.8 min on 16 vCPUs (Intel Xeon)."]}}